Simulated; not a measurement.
{"formula": "V2O3", "space_group": "P1", "property": "orbital make-up of the electronic states", "method": {"name": "r²SCAN+U (U = 1 eV on V), with Löwdin's projections of the states", "program": "our DFT code", "known_error": "In our tests on eleven compounds of Cr to Ni, VASP's U, which acts on other orbitals than our DFT code's, gave the d states 1 to 9 points more of the valence edge, in one made the lowest empty state another band's, and moved the d states' centre up by up to 0.4 eV and the anion's p down by up to 0.6 in the five where those were compared, while another choice of orbitals often changes a share by 10 to 60% of itself."}, "notes": ["Our DFT code projects the states on free atoms' orbitals, made orthogonal by Löwdin's method, and our own script averages over energy, so counts and shares are approximate.", "A shell's centre is the mean energy of the middle 80% of its filled states, over all its element's atoms, and its marks are the means around their 10% and 90% points. Its count includes its share of the bonds, so a formally empty shell has one too.", "What a shell has below the lowest energy that is counted, as in the 2s bands of N, O and F, is left out, so its count can be short.", "Energies are from the valence-band top, and states are counted down to −12 eV. A shell may have gaps between its marks, so its centre is a mean and needn't be a level. Weight in a distant band can pull a mark far out, and the centre too.", "The U lowers the filled states of the shell that it acts on and raises the empty ones, so these figures depend on its size.", "The shares of the highest filled and the lowest empty state are means over any states that are degenerate with them. Those within 0.3 eV can differ, since a flatter band nearby can outweigh that state.", "The rest of the states lies in shells that aren't named, such as most elements' outer s, or in no orbital, as between the atoms. Most metals' empty p shells aren't projected on, so their neighbours' counts and shares take in part of that weight.", "The remaining notes are on the crystal's structure and ground state.", "In our tests on oxides, the gap in r²SCAN with a U missed measured ones by 0.5 eV on average, and was about as often too wide as too narrow.", "r²SCAN+U can choose the wrong magnetic order, or give one to a crystal that really has none.", "With a U, an order of the d orbitals can distort a crystal far more than it really does."], "caution": "The crystal's structure or ground state is in some doubt; see the notes after the results.", "structure": {"cell": {"a": 2.984, "b": 5.089, "c": 7.014, "alpha": 94.64, "beta": 102.21, "gamma": 90.37}, "sites": [["V", "1a", 0, 0, 0], ["V", "1a", 0.153, 0.4278, 0.324], ["V", "1a", 0.4472, 0.4882, 0.914], ["V", "1a", 0.7965, 0.9592, 0.5875], ["O", "1a", 0.0299, 0.6508, 0.0884], ["O", "1a", 0.2155, 0.1115, 0.4521], ["O", "1a", 0.4048, 0.8348, 0.8028], ["O", "1a", 0.5562, 0.2244, 0.1262], ["O", "1a", 0.7125, 0.6168, 0.4533], ["O", "1a", 0.8945, 0.2654, 0.8008]], "relaxed_in": "r²SCAN+U (U = 1 eV on V)", "starting_structure": "a calculated one from the Open Quantum Materials Database"}, "values": {"filled_shells": {"V 3d": {"electrons_per_atom": 3.1, "centre_eV": -2.61, "lower_mark_eV": -6.2, "upper_mark_eV": -0.2}, "O 2p": {"electrons_per_atom": 5.0, "centre_eV": -4.73, "lower_mark_eV": -6.6, "upper_mark_eV": -2.7}}, "shares_within_0.3_eV_of_the_valence_band_top_percent": {"V 3d": 80, "O 2p": 18, "the rest": 2}, "shares_within_0.3_eV_of_the_conduction_band_bottom_percent": {"V 3d": 87, "O 2p": 11, "the rest": 3}, "shares_of_the_highest_filled_state_percent": {"V 3d": 77, "O 2p": 21, "the rest": 2}, "shares_of_the_lowest_empty_state_percent": {"V 3d": 83, "O 2p": 13, "the rest": 3}}, "ground_state": {"method": "r²SCAN+U", "program": "our DFT code", "energy_above_hull_meV_per_atom": 60, "magnetic_order": "antiferromagnetic", "kind_of_order_is_decided_in_this_method": false}, "notes_on_the_results": {"notes": ["The remaining notes are on the crystal's structure and ground state.", "The crystal's structure is within 0.1 Å of space group Cm.", "The crystal's relaxation began in space group Cm with 10 atoms in the primitive cell, and didn't keep that symmetry.", "The crystal lies 60 meV per atom above another structure of this formula, a measured one (COD 1532125) in space group C2/c.", "The magnetic order is undecided, since the lowest states are too close to rank with confidence.", "In rougher runs, whose k-points may differ, another magnetic order lies level with the one that is given, and has a gap in r²SCAN+U that is about 0.4 eV narrower.", "Against the structure on which the magnetic orders were first compared, the lowest one's relaxation strains the crystal by up to 1.6% and shifts atoms by up to 0.06 Å.", "The electrons with a U may settle in several states, and this is the lowest that a search found in this cell."]}, "run_times": {"this_property": ["Our DFT code, r²SCAN+U single point with density of states (20 atoms, 100 k-points, 880-point k-mesh for the density of states, spin-polarised): 4.3 min on 16 vCPUs (AMD EPYC)."]}}